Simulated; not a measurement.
{"formula": "Cu6ZnO8", "space_group": "Fm-3m", "property": "electric field gradients and quadrupole couplings", "method": {"name": "r²SCAN", "program": "dft", "known_error": "In our tests on 74 crystals, none a known magnet or with a U, 83 quadrupole couplings lay typically 10% from the measured ones, but small ones can be far off, and in four salts with nearly degenerate d orbitals Fe's Mössbauer splittings were mostly 1.6 to 3 times too large."}, "notes": ["The gradients are for atoms at rest. Vzz is the tensor's principal value of largest size. A coupling is the size of eQVzz/h, for the isotope's tabulated quadrupole moment Q (Stone, IAEA, INDC(NDS)-0833, 2021).", "The remaining notes are on the crystal's structure and ground state.", "Without a U, r²SCAN can turn an insulating oxide or halide with moments into a metal.", "r²SCAN can give a metal moments that are too large, or that the real one lacks, and can choose the wrong order."], "caution": "Some of these results are doubtful; see the notes after them.", "structure": {"cell": {"a": 9.012}, "sites": [["Cu", "24d", 0, 0.25, 0.25], ["Zn", "4a", 0, 0, 0], ["O", "32f", 0.1417, 0.1417, 0.1417]], "relaxed_in": "r²SCAN", "starting_structure": "a calculated one, made by putting other elements into a structure from the Materials Project or the Crystallography Open Database and relaxing it with the learned potential PET-OMat"}, "values": {"sites": {"Cu": {"Vzz_1e21_V_per_m2": 1.72, "asymmetry": 0.08, "isotope": "63Cu", "quadrupole_coupling_size_MHz": 9.17, "highest_NQR_line_MHz": 4.59}, "Zn": {"Vzz_1e21_V_per_m2": 1.11, "asymmetry": 0.3, "isotope": "67Zn", "quadrupole_coupling_size_MHz": 3.28, "highest_NQR_line_MHz": 0.968}, "O": {"Vzz_1e21_V_per_m2": -10.5, "asymmetry": 0.25, "isotope": "17O", "quadrupole_coupling_size_MHz": 6.51, "highest_NQR_line_MHz": 1.93}}}, "ground_state": {"method": "r²SCAN", "program": "dft", "energy_above_hull_meV_per_atom": 46, "magnetic_order": "ferrimagnetic", "kind_of_order_is_decided_in_this_method": false}, "notes_on_the_results": {"notes": ["Among the atoms of Cu, Vzz lies along 6 different directions.", "By Löwdin's projections, Cu's d orbitals hold 9.30 electrons, and dxy + dx²−y² − (dxz + dyz)/2 − dz² is −0.47, with z along the axis of Vzz. These counts move charge from anions to cations, so they compare only between sites with like neighbours, and to about 0.03 electron. A positive imbalance makes Vzz more positive, but uneven p orbitals, which aren't counted, often outweigh it.", "At Zn and O, a coarser mesh of k-points may change the gradient by up to a quarter, or by 0.04 × 10²¹ V/m² where it is small.", "The gradients are those of the magnetic state, whose order, uneven filling of the orbitals or slight distortion can give a site a gradient or an asymmetry that the structure's symmetry forbids. Where it makes a site's atoms differ, the largest is given. Vzz runs from −1.00 to +1.72 at Cu. An NQR line leaves out the hyperfine field of that order, which would split it.", "The remaining notes are on the crystal's structure and ground state.", "The magnetic order is undecided, since the lowest states are too close to rank with confidence.", "In its magnetic order, a distortion strains the crystal by up to 0.7% and shifts atoms by up to 0.03 Å, which is averaged out in the structure that is given."]}, "run_times": {"this_property": ["r²SCAN single point with electric field gradients, 2 runs (15 atoms, spin-polarised): 47 s (8×8×8 k-mesh) and 71 s (10×10×10 k-mesh) on 16 vCPUs (AMD EPYC).", "r²SCAN single point (15 atoms, 8×8×8 k-mesh, spin-polarised): 55 s on 16 vCPUs (AMD EPYC).", "Together these used 46 vCPU-minutes."]}}